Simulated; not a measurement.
{"material": "amorphous SiO₂/largely crystalline HfO₂ with an oxide layer of 50% Ga and 50% Nb", "family": "dipole layers between amorphous silica and largely crystalline hafnia", "design": {"dopant": "Ga", "codopant": "Nb", "share": 50}, "added_cations_1e14_per_cm2": {"Ga": 3.63, "Nb": 3.63}, "method": "Learned potentials made this structure. NEP89 quenched the two films, and PET-MAD relaxed them, and then, with every mass set to 25 u, melted the middle of the stack at 5000 K, held it at 3200 K for 4.5 ps, cooled it to 1400 K in 9 ps and then to 100 K, and relaxed it. r²SCAN at 500 eV (PAW, Γ point, dipole correction) then relaxed it for up to 12 steps, towards 0.12 eV/Å. Atoms tagged 0 stayed where the potentials put them, and those tagged 2 moved as one body. The undoped stacks' and crystalline oxides' values were calculated beforehand in the DFT code, with the same PAW files. A threshold shift is the vacuum step of a blank, which is the same stack with a layer of HfO₂, less this stack's.", "check_against_measurements": "This method missed its check: for six elements, differences between mean shifts were 0.32 V off, where 0.25 was allowed and predicting no change gives 0.44. That supports a large change's direction, and not its size. The other quantities are unchecked. No measured shift was compared for Ga. No measured shift was compared for Nb.", "limits": "There is no silicon channel, gate metal or fixed charge, and the layer was put at the interface by hand. The potentials have no explicit long-range electrostatics. PET-MAD's energies favour large dipoles more than r²SCAN's do, so it probably exaggerates differences between layers. The slab's free faces can set its gap. The melt's height is fixed by an assumed volume for each oxide, which the added thickness mostly repeats.", "note": "This is one small glass. Its step scatters from glass to glass by 0.6 to 1.2 V, depending on the layer, so only the mean of many is a prediction. A state's shares are as the DFT code divides it among the atoms, and another division would give other shares.", "zero_of_the_shifts": "The blank only adds HfO₂ to HfO₂, which should shift nothing, yet its vacuum step lies 0.26 ± 0.05 V from that of the stack with no layer, for an unknown cause. So the zero of these shifts is unsure by about that much, and those from the blank were mostly more negative than the measured ones. This layer's mean shift is negative from the blank and positive from the stack with no layer, so the calculation doesn't show which way it moves a threshold.", "threshold_shift_of_all_cells_V": {"mean": -0.053, "standard_error": 0.07, "cells": 127, "mean_from_the_stack_with_no_layer": 0.209}, "r2SCAN": {"vacuum_step_hafnia_less_silica_eV": -1.542, "slab_gap_eV": 3.249, "highest_filled_state_shares": {"O": 0.96, "Si": 0.0, "Hf": 0.04, "Ga": 0.0, "Nb": 0.0}, "lowest_empty_state_shares": {"O": 0.31, "Si": 0.01, "Hf": 0.01, "Ga": 0.01, "Nb": 0.66}, "threshold_shift_V": -0.008, "largest_force_left_eV_per_angstrom": 0.118, "dopants": {"Ga": {"effective_coordination_number": 4.08, "oxygen_bond_angstrom": 1.888, "share_of_its_oxygens_on_Si": 0.47, "share_of_its_oxygens_on_Hf": 0.29}, "Nb": {"effective_coordination_number": 4.52, "oxygen_bond_angstrom": 1.917, "share_of_its_oxygens_on_Si": 0.33, "share_of_its_oxygens_on_Hf": 0.39}}, "Si_O_Si_bridges": 41, "oxygens_on_one_Si": 14, "O_O_bonds": 0}, "structure_from_the_learned_potentials": {"cell_angstrom": [10.5, 10.5, 29.0], "elements": "O O Si O O O O O O O Si O O O Si Si O O Si Si O O Si Si O O Si O Si Si O Si Si Si Si Si O Si Si O Si O Si O O O O O Si O O O O O O Si O O O O O O O Si O O Si O O O O O Hf O O Hf O O O O O Hf Hf Hf O Hf O O O O Hf O O O Hf O O Hf Hf O O O O O O O Hf O O O Hf Hf Hf O O O O O O O O Hf O O O Hf Hf Hf O Hf O Hf O O Hf O O O O Hf Hf Hf O O Ga O Nb O Nb O Nb Ga O O O Nb O O O O Ga O Ga O O O O O", "tags": "010111010010110100001001011111000111000000000101000011110111110111111000211212212211112222212211112211211212211121122121221121121222211211221221111111111111111111111111", "positions_angstrom": [[8.918, 8.432, 8.258], [0.702, 9.445, 12.851], [9.775, 1.052, 7.024], [7.299, 9.719, 9.856], [9.673, 9.211, 10.62], [3.126, 10.472, 12.209], [4.837, 8.443, 7.856], [0.118, 7.141, 11.725], [6.283, 1.078, 8.472], [0.777, 1.049, 6.437], [10.029, 8.629, 12.072], [5.702, 6.305, 5.427], [0.864, 0.658, 11.011], [4.999, 6.587, 9.856], [7.134, 6.383, 6.3], [1.536, 0.251, 12.394], [3.78, 4.45, 5.172], [2.109, 9.531, 5.312], [1.842, 8.138, 6.153], [5.511, 2.351, 7.826], [1.925, 8.819, 15.602], [2.535, 3.349, 7.126], [4.111, 5.93, 5.823], [8.561, 3.306, 10.286], [6.579, 3.515, 7.603], [4.915, 9.193, 16.146], [0.391, 1.59, 9.809], [3.37, 5.867, 11.74], [5.904, 7.965, 16.27], [8.432, 8.572, 9.786], [4.159, 5.885, 7.447], [8.142, 3.76, 7.325], [2.794, 3.078, 8.695], [2.089, 7.186, 15.167], [2.482, 4.495, 11.508], [0.201, 6.034, 12.884], [8.94, 2.442, 6.725], [2.239, 0.499, 6.01], [9.228, 8.556, 6.667], [8.087, 7.658, 5.898], [5.133, 6.892, 8.29], [8.111, 5.044, 6.3], [3.501, 2.99, 5.862], [4.367, 2.756, 8.895], [4.866, 2.257, 6.352], [10.098, 2.812, 10.509], [2.849, 6.98, 5.504], [5.846, 6.2, 12.46], [3.508, 9.333, 8.185], [3.264, 0.193, 7.291], [6.653, 6.576, 7.842], [2.259, 8.384, 7.722], [7.888, 7.211, 10.466], [1.022, 4.806, 12.237], [3.084, 3.254, 12.371], [4.201, 9.88, 11.165], [0.204, 7.961, 6.21], [2.463, 4.201, 9.89], [7.634, 1.941, 10.425], [4.567, 8.38, 11.689], [5.422, 0.44, 11.003], [4.168, 4.219, 14.579], [8.663, 4.085, 8.836], [6.696, 0.689, 9.991], [3.462, 9.709, 9.731], [8.024, 4.314, 11.397], [4.664, 6.788, 11.416], [1.776, 1.906, 9.06], [0.877, 6.73, 14.175], [9.102, 10.183, 6.415], [2.8, 1.732, 5.079], [9.939, 0.973, 8.644], [10.375, 8.025, 23.494], [5.142, 10.43, 20.233], [8.694, 2.678, 19.658], [6.874, 2.778, 23.497], [0.271, 8.25, 17.862], [1.627, 4.071, 23.868], [3.374, 1.302, 22.107], [1.591, 7.936, 19.999], [10.373, 9.277, 21.911], [3.374, 2.776, 23.495], [5.128, 1.286, 18.714], [10.359, 9.143, 19.809], [6.969, 0.122, 18.267], [8.548, 6.358, 18.299], [8.625, 1.632, 23.921], [3.374, 6.553, 22.109], [6.876, 6.552, 22.108], [8.623, 9.321, 23.869], [8.625, 5.44, 22.396], [8.616, 10.303, 20.348], [10.375, 6.555, 22.105], [1.623, 1.63, 23.919], [1.702, 1.294, 18.576], [6.708, 7.875, 17.724], [1.872, 6.33, 16.481], [10.398, 3.918, 19.726], [3.375, 8.026, 23.496], [5.124, 1.63, 23.92], [1.836, 3.139, 15.502], [10.209, 0.114, 18.374], [10.374, 1.304, 22.108], [3.416, 2.384, 18.304], [5.264, 7.929, 19.951], [5.125, 6.88, 23.921], [5.039, 6.406, 18.596], [6.874, 9.276, 21.912], [10.374, 4.027, 21.914], [8.377, 3.359, 16.75], [6.96, 9.193, 19.714], [8.478, 1.592, 17.952], [6.876, 8.025, 23.496], [3.398, 5.179, 18.395], [10.355, 5.457, 18.348], [5.12, 4.071, 23.869], [8.621, 4.072, 23.871], [1.454, 1.374, 13.556], [6.875, 1.303, 22.109], [9.425, 8.83, 15.568], [8.627, 6.88, 23.921], [5.124, 0.19, 22.396], [8.642, 7.917, 19.541], [1.62, 5.193, 20.222], [3.374, 4.026, 21.911], [3.346, 3.798, 19.842], [6.871, 3.828, 19.792], [1.623, 0.191, 22.393], [5.137, 5.169, 20.26], [5.124, 5.441, 22.396], [5.124, 9.32, 23.869], [8.623, 0.191, 22.396], [6.874, 4.025, 21.913], [3.823, 1.094, 15.048], [3.402, 9.016, 19.775], [1.622, 9.321, 23.867], [1.558, 2.692, 20.056], [8.607, 5.174, 20.195], [3.375, 9.275, 21.912], [10.375, 2.776, 23.497], [1.731, 6.495, 18.46], [1.624, 5.441, 22.396], [1.623, 6.88, 23.921], [5.159, 6.434, 16.372], [3.321, 10.121, 16.162], [3.432, 7.69, 18.268], [5.071, 5.737, 14.493], [6.704, 7.666, 14.889], [8.474, 4.507, 15.346], [9.05, 5.901, 13.389], [2.911, 2.479, 14.213], [8.512, 7.62, 14.547], [3.484, 10.39, 18.17], [0.199, 2.66, 17.891], [8.698, 8.499, 12.962], [0.151, 9.686, 16.566], [9.883, 3.559, 14.629], [5.118, 2.652, 20.187], [6.772, 4.736, 14.571], [1.596, 0.576, 16.573], [7.732, 6.028, 11.809], [3.523, 6.941, 14.397], [0.162, 2.452, 15.95], [6.842, 5.306, 18.351], [1.667, 10.458, 20.163], [8.753, 6.223, 16.163], [9.522, 0.95, 16.168], [6.594, 2.55, 18.173]]}, "structure_after_r2SCAN": {"cell_angstrom": [10.5, 10.5, 29.0], "elements": "O O Si O O O O O O O Si O O O Si Si O O Si Si O O Si Si O O Si O Si Si O Si Si Si Si Si O Si Si O Si O Si O O O O O Si O O O O O O Si O O O O O O O Si O O Si O O O O O Hf O O Hf O O O O O Hf Hf Hf O Hf O O O O Hf O O O Hf O O Hf Hf O O O O O O O Hf O O O Hf Hf Hf O O O O O O O O Hf O O O Hf Hf Hf O Hf O Hf O O Hf O O O O Hf Hf Hf O O Ga O Nb O Nb O Nb Ga O O O Nb O O O O Ga O Ga O O O O O", "tags": "010111010010110100001001011111000111000000000101000011110111110111111000211212212211112222212211112211211212211121122121221121121222211211221221111111111111111111111111", "positions_angstrom": [[8.918, 8.432, 8.258], [0.84, 9.512, 12.853], [9.775, 1.052, 7.024], [7.442, 9.798, 9.924], [9.853, 9.227, 10.552], [3.22, 10.504, 12.194], [4.837, 8.443, 7.856], [0.446, 7.204, 11.626], [6.283, 1.078, 8.472], [0.777, 1.049, 6.437], [10.266, 8.649, 11.988], [5.702, 6.305, 5.427], [0.914, 0.748, 11.062], [5.077, 6.606, 9.855], [7.134, 6.383, 6.3], [1.649, 0.339, 12.412], [3.78, 4.45, 5.172], [2.109, 9.531, 5.312], [1.842, 8.138, 6.153], [5.511, 2.351, 7.826], [2.365, 8.836, 15.381], [2.535, 3.349, 7.126], [4.111, 5.93, 5.823], [8.579, 3.338, 10.29], [6.579, 3.515, 7.603], [5.356, 9.218, 15.943], [0.393, 1.6, 9.814], [3.553, 5.854, 11.731], [6.325, 7.982, 16.097], [8.541, 8.63, 9.795], [4.159, 5.885, 7.447], [8.142, 3.76, 7.325], [2.794, 3.078, 8.695], [2.51, 7.201, 14.987], [2.678, 4.5, 11.428], [0.518, 6.074, 12.768], [8.94, 2.442, 6.725], [2.239, 0.499, 6.01], [9.228, 8.556, 6.667], [8.087, 7.658, 5.898], [5.133, 6.892, 8.29], [8.111, 5.044, 6.3], [3.501, 2.99, 5.862], [4.367, 2.756, 8.895], [4.866, 2.257, 6.352], [10.104, 2.824, 10.503], [2.849, 6.98, 5.504], [6.058, 6.25, 12.4], [3.508, 9.333, 8.185], [3.264, 0.193, 7.291], [6.653, 6.576, 7.842], [2.259, 8.384, 7.722], [8.026, 7.256, 10.452], [1.229, 4.787, 12.139], [3.325, 3.233, 12.219], [4.264, 9.879, 11.144], [0.204, 7.961, 6.21], [2.527, 4.255, 9.825], [7.617, 2.009, 10.435], [4.677, 8.402, 11.69], [5.466, 0.448, 10.978], [4.568, 4.194, 14.401], [8.663, 4.085, 8.836], [6.736, 0.728, 9.986], [3.48, 9.687, 9.739], [8.095, 4.368, 11.403], [4.814, 6.816, 11.419], [1.775, 1.921, 9.068], [1.272, 6.748, 14.024], [9.102, 10.183, 6.415], [2.8, 1.732, 5.079], [9.939, 0.973, 8.644], [10.892, 8.039, 23.286], [5.649, 10.455, 20.023], [9.197, 2.708, 19.464], [7.392, 2.792, 23.288], [0.833, 8.308, 17.675], [2.145, 4.085, 23.66], [3.892, 1.316, 21.898], [2.097, 7.952, 19.825], [10.89, 9.291, 21.702], [3.892, 2.79, 23.286], [5.633, 1.309, 18.508], [10.873, 9.166, 19.601], [7.477, 0.14, 18.064], [9.042, 6.361, 18.117], [9.142, 1.646, 23.712], [3.892, 6.567, 21.9], [7.393, 6.566, 21.9], [9.14, 9.335, 23.66], [9.142, 5.454, 22.187], [9.129, 10.33, 20.136], [10.893, 6.569, 21.896], [2.141, 1.644, 23.71], [2.2, 1.325, 18.374], [7.177, 7.907, 17.517], [2.332, 6.344, 16.302], [10.908, 3.936, 19.517], [3.892, 8.04, 23.287], [5.641, 1.644, 23.712], [2.309, 3.214, 15.401], [10.7, 0.14, 18.173], [10.891, 1.318, 21.9], [3.918, 2.407, 18.112], [5.779, 7.956, 19.762], [5.642, 6.894, 23.712], [5.539, 6.431, 18.426], [7.391, 9.29, 21.704], [10.891, 4.041, 21.706], [8.877, 3.419, 16.606], [7.472, 9.22, 19.508], [8.983, 1.613, 17.769], [7.393, 8.039, 23.287], [3.902, 5.204, 18.205], [10.856, 5.489, 18.159], [5.638, 4.085, 23.661], [9.138, 4.086, 23.662], [1.683, 1.45, 13.589], [7.392, 1.317, 21.9], [9.841, 8.829, 15.464], [9.144, 6.894, 23.712], [5.642, 0.204, 22.187], [9.152, 7.95, 19.305], [2.128, 5.207, 20.019], [3.892, 4.04, 21.702], [3.853, 3.814, 19.636], [7.371, 3.84, 19.587], [2.14, 0.205, 22.185], [5.643, 5.177, 20.064], [5.642, 5.455, 22.188], [5.641, 9.334, 23.66], [9.14, 0.205, 22.187], [7.391, 4.039, 21.704], [4.243, 1.105, 14.814], [3.906, 9.045, 19.573], [2.14, 9.335, 23.658], [2.059, 2.712, 19.853], [9.109, 5.197, 19.986], [3.892, 9.289, 21.703], [10.892, 2.79, 23.288], [2.233, 6.523, 18.276], [2.141, 5.455, 22.188], [2.14, 6.894, 23.712], [5.573, 6.456, 16.241], [3.775, 10.144, 15.95], [3.932, 7.715, 18.089], [5.475, 5.724, 14.384], [7.1, 7.633, 14.726], [8.904, 4.509, 15.16], [9.402, 5.9, 13.284], [3.3, 2.513, 14.068], [8.914, 7.603, 14.485], [3.983, 10.412, 17.963], [0.68, 2.672, 17.694], [8.944, 8.427, 12.867], [0.618, 9.725, 16.366], [10.32, 3.578, 14.45], [5.629, 2.665, 19.982], [7.175, 4.731, 14.426], [2.087, 0.59, 16.385], [7.961, 6.097, 11.798], [3.945, 6.938, 14.24], [0.645, 2.463, 15.73], [7.33, 5.327, 18.158], [2.176, 10.48, 19.95], [9.206, 6.231, 15.983], [10.005, 0.98, 15.974], [7.096, 2.569, 17.973]]}, "run_times": ["melt and quench of 2 cells with the learned potential PET-MAD, 64 runs (168 atoms): 3,096 to 5,842 s each on 4 vCPUs (AMD EPYC, Intel Xeon).", "r²SCAN relaxation, 127 runs (168 atoms): 116 to 860 s each on 16 vCPUs (AMD EPYC, Intel Xeon).", "HSE06 single point, 4 runs (168 atoms): 423 to 811 s each on 16 vCPUs (AMD EPYC, Intel Xeon)."]}